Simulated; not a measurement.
{"formula": "RbKNpBr6", "space_group": "P-31c", "property": "refractive index and optical absorption", "method": {"name": "r²SCAN+rVV10 by independent particles, moved to HSE06's gap, without excitons, local fields, phonons or spin–orbit coupling", "program": "dft", "known_error": "We have no test on magnets, and in our tests on 54 other crystals with direct gaps over 1.2 eV, it missed the refractive index measured below the gap by 3% on average."}, "notes": ["In a magnet one shift for all transitions is crude, and those within an ion's own shell, which colour many such crystals, are missing. With Np, spin–orbit coupling could lower the edge by anything from almost nothing to about 1.2 eV, and no value from this spectrum is corrected for that. If p, d or f levels of Np form a band edge, spin–orbit coupling mixes them, which can brighten a weak or forbidden transition, though not one that parity forbids. r²SCAN+rVV10 misplaces the f levels of Np, so the transitions from or to them are unreliable.", "Spin–orbit coupling, which is left out, splits a partly filled f shell, and may change the gap and this spectrum markedly.", "The onsets share the error of HSE06's gap. We have no test on such magnets, and in our tests on four magnetic dioxides of actinides HSE06 missed the measured gap by 0.3 eV on average.", "The remaining notes are on the crystal's structure and ground state.", "A partly filled 5f shell has several states in r²SCAN, and a calculation can end in one that is up to 0.1 eV per atom above the lowest, with another gap and another ranking of the magnetic orders.", "The ground state's moments on neptunium are the spins alone, without the orbital moments that spin–orbit coupling brings. The real moments on neptunium, and their order, may be quite different, or they may vanish.", "r²SCAN puts the filled 5f levels of neptunium too high and the empty ones too low, so the real gap may be much wider than r²SCAN's, as it was by 1.5 to 2 eV in our tests of three dioxides.", "With spin–orbit coupling a gap in r²SCAN+rVV10 is usually too narrow, so it needn't be nearer the real one than the gap without.", "r²SCAN+rVV10 can choose the wrong magnetic order, or give one to a crystal that really has none."], "caution": "The crystal's structure or ground state is in some doubt; see the notes after the results.", "structure": {"cell": {"a": 8.015, "c": 12.945}, "sites": [["Rb", "2b", 0, 0, 0], ["K", "2c", "1/3", "2/3", 0.25], ["Np", "2d", "2/3", "1/3", 0.25], ["Br", "12i", 0.0462, 0.3898, 0.6269]], "relaxed_in": "r²SCAN+rVV10", "starting_structure": "a calculated one from the Alexandria database"}, "values": {"refractive_index_at_long_wavelengths": 1.71, "electronic_permittivity": 2.93, "refractive_index_at_589_nm": 1.75, "birefringence_at_long_wavelengths": 0.006, "birefringence_at_589_nm": 0.005, "abbe_number": 22, "onset_of_direct_absorption_at_1_per_μm_eV": 3.18, "onset_above_band_gap_eV": 0.1, "onset_of_direct_absorption_at_10_per_μm_eV": 3.79, "direct_absorption_at_589_nm_per_μm": 0, "efficiency_of_an_ideal_solar_cell_0.5_μm_thick_by_direct_absorption_percent": 1.3}, "ground_state": {"method": "r²SCAN+rVV10", "program": "dft", "energy_above_hull_meV_per_atom": 50, "magnetic_order": "ferromagnetic", "kind_of_order_is_decided_in_this_method": false}, "notes_on_the_results": {"notes": ["Every transition is moved up by 1.39 eV, which makes the least direct gap 3.08 eV, as in HSE06. That is also its band gap.", "The transition across r²SCAN+rVV10's least direct gap, at Γ, is forbidden or nearly so: its Kane energy 2|p|²/m is under 0.01 eV. The first transition at that point whose mean Kane energy is 1 eV or more lies 2.51 eV higher.", "The polarisations' onsets lie close together: their spread, from where one reaches 1 per μm to where all do, is 0.02 eV.", "Up to 10 eV, the mean ε₂, smoothed by 0.1 eV, has peaks of 0.91 at 3.9 eV, 1.9 at 5.7 eV, 4.0 at 6.1 eV and 3.4 at 7.7 eV.", "Sunlight (AM1.5G) offers 1.4 mA/cm² above the band gap of 3.08 eV, of which a film 500 nm thick on a mirror, with no reflection at its front, absorbs 0.5. With only the radiative loss of a perfect absorber with that gap, a film's efficiency would be 1.3%.", "The remaining notes are on the crystal's structure and ground state.", "The magnetic order is undecided, since the lowest states are too close to rank with confidence. The spins lie 8.0 Å or more apart and hardly couple, so they would be paramagnetic at all but the lowest temperatures.", "The gap depends on the order: in r²SCAN+rVV10 and on the same k-points, another state, with opposed spins and no net moment, has a gap that is 0.10 eV wider."]}, "run_times": {"this_property": ["HSE06 single point with band energies (18 atoms, 12 k-points, bands at 5 k-points, spin-polarised): 8.7 min on 16 vCPUs (Intel Xeon).", "HSE06 single point with band energies (18 atoms, 12 k-points, bands at 5 k-points, spin-polarised): 4.5 min on 32 vCPUs (Intel Xeon).", "PBEsol+U single point, 7 runs (18 atoms, 2×2×2 k-mesh, spin-polarised): 22 s to 6.0 min each on 4 vCPUs (Intel Xeon), summing to 21 min.", "PBEsol+U search for the lowest filling of the orbitals (18 atoms, 2×2×2 k-mesh, spin-polarised, light settings): 13 min on 4 vCPUs (Intel Xeon).", "r²SCAN+rVV10 single point with independent-particle optics, 2 runs (18 atoms, 75 k-points, spin-polarised): 33 s (1 k-point for the optics, 63 empty bands) and 5.1 min (144 empty bands, k·p interpolation between the k-points) on 16 vCPUs (AMD EPYC).", "Together these used 8.5 vCPU-hours."]}}